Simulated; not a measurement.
{"formula": "Ce2H2IBr3", "space_group": "P3m1", "property": "effective masses", "method": {"name": "r²SCAN+rVV10 without spin–orbit coupling or phonons, as the bare bands' conductivity masses, averaged over each edge's carriers at 300 K", "program": "The DFT code and BoltzTraP2 26.3.1"}, "notes": ["A carrier's mass is the harmonic mean over directions.", "The distance to the next band is the least at one k-point, among the states within 0.1 eV of the edge.", "The masses are averaged over magnetic domains.", "Spin–orbit coupling on its heavy atoms can change the masses markedly.", "The moments are held in their order, which a real crystal may have lost at 300 K. Another order, even of nearly the same energy, can halve or double a heavy mass.", "Values are capped at 50 mₑ. A heavier mass is only rough, and the interpolation's noise can make it far too light.", "The magnetic cell is 4 times as large as the crystal's primitive cell. That folds the bands, so the next band can be the same one, brought from another wavevector.", "The remaining notes are on the crystal's structure and ground state.", "r²SCAN leaves the 4f electron of trivalent Ce at the Fermi level, which can make an insulator a metal. A partly filled 4f shell has several states in r²SCAN, and a calculation can end in one that is up to 0.1 eV per atom above the lowest.", "Beside the open 4f shell of trivalent Ce, Eu or Yb, the gap in r²SCAN+rVV10 usually opens at the 4f levels, and was 4 to 8 times too narrow in our tests on five oxides.", "r²SCAN+rVV10 can choose the wrong magnetic order, or give one to a crystal that really has none."], "caution": "Some of these results are doubtful; see the notes after them.", "structure": {"cell": {"a": 4.068, "c": 14.344}, "sites": [["Ce", "1a", 0, 0, 0], ["Ce", "1a", 0, 0, 0.4831], ["H", "1b", "1/3", "2/3", 0.4832], ["H", "1c", "2/3", "1/3", 0.9974], ["I", "1b", "1/3", "2/3", 0.8461], ["Br", "1b", "1/3", "2/3", 0.1338], ["Br", "1c", "2/3", "1/3", 0.3486], ["Br", "1c", "2/3", "1/3", 0.6178]], "relaxed_in": "r²SCAN+rVV10", "starting_structure": "a calculated one from the Open Quantum Materials Database"}, "values": {"electron_mass_mₑ": "over 50", "electron_masses_by_direction_mₑ": {"in the ab plane": "over 50", "along c": "over 50"}, "electron_density_of_states_mass_mₑ": 29, "effective_density_of_conduction_states_at_300_K_per_cm3": 3.9e+21, "distance_to_the_next_conduction_band_of_its_spin_eV": 0.0, "hole_mass_mₑ": "over 50", "hole_masses_by_direction_mₑ": {"in the ab plane": "over 50", "along c": "over 50"}, "hole_density_of_states_mass_mₑ": 22, "effective_density_of_valence_states_at_300_K_per_cm3": 2.7e+21, "distance_to_the_next_valence_band_of_its_spin_eV": 0.0}, "ground_state": {"method": "r²SCAN+rVV10", "program": "dft", "energy_above_hull_meV_per_atom": 1, "magnetic_order": "antiferromagnetic", "kind_of_order_is_decided_in_this_method": false}, "notes_on_the_results": {"notes": ["Electrons: 130 mₑ in the ab plane and over 6700 along c, with a harmonic mean of 190. Their density-of-states mass, with all bands and valleys, is 28.7 mₑ. At the edge's own wavevector, the next band of its spin lies 0.01 eV higher. Among the states within 0.1 eV of the edge, that vertical distance falls to zero.", "Holes: 190 mₑ in the ab plane and over 9300 along c, with a harmonic mean of 280. Their density-of-states mass, with all bands and valleys, is 22.5 mₑ. At the edge's own wavevector, the next band of its spin lies 0.04 eV lower. Among the states within 0.1 eV of the edge, that vertical distance falls to zero.", "The gap of these bands, 0.79 eV, is well under HSE06's, 4.06, so their edges may be other states than the real ones, or have other shapes.", "The conduction band may be cerium's 4f, which r²SCAN misplaces.", "The remaining notes are on the crystal's structure and ground state.", "The magnetic order is undecided, since the states that were compared may fill their orbitals differently."], "on_the_method": {"known_error": "We have no test on magnets or on bands as narrow as its electrons' and holes', whose masses depend strongly on the functional, and whose real carriers often hop as small polarons."}}, "run_times": {"this_property": ["r²SCAN+rVV10 single point with band energies, 4 runs (32 atoms, 48 k-points, spin-polarised): from 23 min (bands at 26 k-points) to 51 min (bands at 320 k-points) on 16 vCPUs (Intel Xeon), summing to 2.3 h.", "BoltzTraP2, band interpolation and Boltzmann transport (32 atoms, 32 bands, 26 irreducible k-points): 4 s on 4 vCPUs (AMD EPYC).", "Together these used 37 vCPU-hours."]}}